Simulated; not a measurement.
{"material": "amorphous Hf₈₅Sc₁₅ oxynitride with 50% N", "nominal_atomic_percent": {"Hf": 33.46, "N": 30.31, "O": 30.31, "Sc": 5.91}, "how_its_cells_were_made": "The learned potential PET-MAD-S 1.6 cooled 6 melts of about 100 atoms (starting temperature 4200 to 4500 K) at 98 to 890 K/ps, with its pressure corrected to DFT's, to 45% of their starting temperature, and then to 300 K in a few ps. VASP, in r²SCAN+rVV10 without spin, then relaxed each glass's atoms and volume at 0 K. Springs kept the hot anions from pairing. So fast a quench leaves more disorder than a real glass has, and the composition may really crystallise or unmix.", "cells": 6, "density": {"method": "The volume that VASP's r²SCAN+rVV10 gave after the learned potential's quench.", "known_error": "It was 4% from the measured density (root mean square) in 45 oxide glasses and dense films.", "g_per_cm3": 9.28}, "thermal_conductivity": {"method": "Calculated by the harmonic theory of Allen and Feldman, in r²SCAN+rVV10 without spin, by our plane-wave PAW DFT code. That relaxed each cell's atoms again at its volume, to 0.003 eV/Å, and found its force constants by perturbation theory, at 500 eV and Γ. They were interpolated to 4×4×4 wavevectors, with the long-ranged forces of the Born charges. A mode's diffusivity sums its couplings to the others by the heat flux, and we gave that sum's delta function a Gaussian's standard deviation of 1.1 to 1.2 meV, which is four spacings of the lower half of the modes. The modes have Bose–Einstein statistics, and the structure is frozen at every temperature. Anharmonicity, the long free paths of sound waves, any electrons' heat and a film's interfaces are left out.", "known_error": "It usually reads low, and it failed its check on films. For about 55 bulk oxide glasses at room temperature, it gave a median 0.8 of the measured value, and 0.65 to 1.1 for eight in ten. About a quarter of those were measured as diffusivities, which we multiplied by our own heat capacities. For 19 oxide and nitride films the median was 0.8 too, but that range was 0.5 to 1.6, and it predicted the changes between one laboratory's films no better than assuming none. In–Zn and In–Ga–Zn oxides read 0.45 to 0.75, and no oxide of Hf or Zr could be checked. Other temperatures are nearly unchecked, and the cold values can be much lower still, as Si₃N₄'s was at 100 K.", "numerical_tests": "In tests on three to fourteen oxide cells each, other k-points, a higher cutoff or HSE06 moved the value at 300 K by under 2%. Twice the atoms moved Al₂O₃'s by 2%, and SiO₂'s by −1 ± 8%. VASP's force constants, with our own sum, agreed within 3% in two cells.", "cautions": ["Some of these results are doubtful; see the notes after them."], "at_300_k_w_per_m_k": 0.797, "its_standard_error_over_the_cells": 0.009, "by_cell_at_300_k_w_per_m_k": {"1": 0.795, "2": 0.792, "3": 0.795, "4": 0.776, "5": 0.782, "6": 0.84}, "thermal_diffusivity_at_300_k_mm2_per_s": 0.326, "by_temperature_w_per_m_k": {"100 K": 0.396, "150 K": 0.54, "200 K": 0.652, "250 K": 0.736, "300 K": 0.797, "400 K": 0.874, "500 K": 0.917, "600 K": 0.943}, "notes_on_the_results": {"cautions": ["In cell 3, the Bragg reflections are near or over our limit for a glass, so there may be some crystalline order."]}}, "minimum_thermal_conductivity": {"method": "Cahill and Pohl's formula, for comparison, with the speeds of sound from Voigt's averages of VASP's r²SCAN+rVV10 elastic constants. For those a learned potential proposed how the ions follow a strain.", "known_error": "For about 75 oxides and nitrides, the value at 300 K was a median 1.0 times the measured one, and 0.7 to 1.6 for eight in ten. Such cells' Young's moduli average about a fifth under the measured ones, so the speeds are probably a tenth low.", "longitudinal_and_transverse_speeds_km_per_s": [4.98, 2.56], "at_300_k_w_per_m_k": 0.92, "at_high_temperature_w_per_m_k": 1.0}, "thermodynamics": {"method": "Our harmonic sums over the same r²SCAN+rVV10 modes of our DFT code, at constant volume.", "known_error": "They weren't checked against measurements. They leave out anharmonicity, expansion, the glass transition and the configurational entropy.", "heat_capacity_j_per_g_k": {"100 K": 0.114, "150 K": 0.167, "200 K": 0.209, "250 K": 0.24, "300 K": 0.264, "400 K": 0.294, "500 K": 0.311, "600 K": 0.322}, "vibrational_entropy_at_300_k_j_per_k_and_mole_of_atoms": 20.5, "zero_point_energy_mev_per_atom": 67.7}, "vibrations": {"method": "Our sums over the same harmonic r²SCAN+rVV10 modes and Allen–Feldman diffusivities of our DFT code, with the cells pooled. A participation ratio is 1 where all atoms share a mode's energy equally.", "known_error": "They weren't checked against measurements. In four cells of various glasses, VASP's wavenumbers agreed within about 5 cm⁻¹ (root mean square). So small a cell describes the lowest band poorly, and overstates a localised mode's participation ratio.", "columns": ["per cent of the modes", "their mean diffusivity in mm²/s", "per cent of the conductivity at 300 K", "their mean participation ratio at Γ", "per cent of the infrared intensity at Γ, by the Born charges of every cell"], "by_wavenumber_per_cm": {"0 to 50": [1.7, 0.824, 5.8, 0.19, 0.1], "50 to 100": [8.7, 0.458, 16.1, 0.24, 0.8], "100 to 150": [11.6, 0.363, 16.6, 0.25, 1.4], "150 to 200": [9.1, 0.321, 11.2, 0.29, 2.4], "200 to 250": [7.3, 0.221, 5.9, 0.31, 4.7], "250 to 300": [6.1, 0.231, 5.0, 0.27, 10.8], "300 to 350": [6.3, 0.273, 5.7, 0.28, 14.3], "350 to 400": [6.2, 0.317, 6.2, 0.3, 13.9], "400 to 450": [6.6, 0.314, 6.0, 0.29, 12.7], "450 to 500": [6.9, 0.317, 5.9, 0.3, 12.3], "500 to 550": [6.7, 0.292, 4.8, 0.29, 8.5], "550 to 600": [5.8, 0.287, 3.7, 0.27, 6.9], "600 to 650": [4.3, 0.283, 2.5, 0.26, 4.3], "650 to 700": [3.8, 0.301, 2.1, 0.25, 2.3], "700 to 750": [3.4, 0.275, 1.5, 0.21, 1.8], "750 to 800": [3.1, 0.171, 0.8, 0.14, 1.3], "800 to 850": [1.7, 0.105, 0.2, 0.08, 0.9], "850 to 900": [0.6, 0.037, 0.0, 0.03, 0.5]}}, "dielectric_response": {"method": "Perturbation theory in r²SCAN+rVV10 by our DFT code, on a shifted 2×2×2 mesh, with the ions' part from the harmonic modes at Γ. One soft mode can dominate that part in a cell, so these are medians over every cell.", "known_error": "These weren't themselves checked against measurements. In 356 oxide cells both constants were a median 2% above those of a method in VASP, whose static constant erred by about 25% against measured oxides. That one was 1.6 to 1.8 times too high for five of nine films with much La or Zr, and only 0.4 to 0.6 of the four highest measured constants, those of Nb₂O₅, SrTa₂O₆, LaLuO₃ and a bismuth borate.", "electronic_dielectric_constant": 6.07, "static_dielectric_constant": 25.5, "mean_born_charges_e": {"Hf": 4.86, "N": -3.37, "O": -2.74, "Sc": 3.73}}, "notes_on_the_results": {"remarks": ["4 of the 6 melts showed Bragg peaks at first, and ended amorphous only when cooled again, faster."]}, "run_times": ["r²SCAN+rVV10 relaxation, perturbation theory with a field and Allen–Feldman sums in our DFT code, 6 runs (99 to 102 atoms): 895 to 1,006 s each on 16 vCPUs (AMD EPYC)."]}